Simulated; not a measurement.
{"property": "core-level binding energies and their shifts (XPS)", "surface": "bare W(110)", "species": "Br2 (bromine), after a reaction on the surface. It is split into 2 × Br (bonded to the surface's W). Within the adsorbate 1 Br–Br bond opened.", "structure_from": "r²SCAN+rVV10 in our DFT code relaxed it, after a search with a learned potential. That search was for the whole adsorbate and met this product on the way, so other products may lie lower, and the barrier to it wasn't calculated. In that functional it lies at -5.88 eV from the clean slab and the free adsorbate.", "series": ["Core levels of the products of the adsorption of the halogens on bare W(110), changing the halogen", "Core levels of the products of the adsorption of Br2 on the close-packed faces of bare metals, changing the metal", "Core levels of the products of the adsorption of Br2 on the metals, nitrides and oxides that meet in selective deposition, changing the surface"], "slab": "The slab was cut from the bulk crystal, with 4 atomic layers. The lowest 2 are held at the bulk's places. Here its cell has 64 W and 2 Br in all, on 1.13 nm², which makes 0.88 of the added species per nm².", "definition": "A binding energy is the energy that takes one electron out of that atom's core shell, with the other electrons relaxed and the nuclei held, as in the main line of an X-ray photoelectron spectrum (XPS). It counts from the Fermi level. For a shift from a gas, the clean face's work function is added. A shift is this line less the other, so that a positive one is a higher binding energy. Its initial-state part is the change in the depth of the shell's Kohn–Sham level without a hole, and its final-state part is the rest, which is negative where the hole is better screened. Satellites, multiplets and vibrations are left out.", "method": "Plane-wave PAW DFT in VASP 6.6.1, in r²SCAN, RPBE and PBEsol, all on that one structure, with a cutoff of 450 eV, real-space projectors, Gaussian smearing of 0.15 eV, a Γ-centred 3×3 mesh, and the Coulomb kernel cut off across the vacuum. The PAW files are W_sv_GW and Br_GW. Each energy is the difference of two self-consistent total energies, with and without the hole (ΔSCF). The hole is spherical and has no spin, and the rest of the core is frozen. The runs have no spin. The electron goes to the Fermi level. Our own classical correction, for a charge and its mirror image with the calculated dipole, takes out the repulsion of the hole's periodic images. Charges are Bader's, from critic2, and count the hole's own. They're only a rough guide to a shift, since a hole makes its atom's basin swell, and the border between two atoms of one element moves easily. So a species' gain of Bader electrons overstates what the hole draws from the slab, most of all where its atom is bonded to the surface. A bond here is a distance within about 0.4 Å of the sum of two covalent radii.", "scale": "The calculation gives only differences, so each functional is made to match one measured line of each element, which no shift depends on: Br 3d5/2 at 77.36 eV in HBr gas (as given by Beach, 1985); W 4f7/2 at 31.4 eV from the Fermi level in tungsten (as given by the X-Ray Data Booklet).", "known_errors": "Our lab check was on faces of metals, clean and with atoms or small molecules. r²SCAN missed 19 measured shifts of the substrate's own top atoms by 0.07 eV on average, or 20% of their mean size (RPBE by 0.06 eV and PBEsol by 0.06 eV), and by 0.1 at most, and had the right sign in 15 of the 15 of 0.2 eV or more. It missed 34 binding energies by 0.20 eV on average, or 0.05% (RPBE by 0.26 eV and PBEsol by 0.27 eV), and by 0.7 at most. In a change of those from one species or surface to another it missed by 0.29 eV, or 23% of the changes' mean size. That met our own marks. It had no case like this one, with such a species on this sort of substrate, so these values' errors may be larger. On the molecules by which we chose the PAW files, r²SCAN's shifts differed on average from those of all-electron PySCF, whose whole core relaxes, by 0.08 eV for Br (3%; 4 molecules; 0.01 eV in the final-state part alone) and 0.07 eV for W (1%; 4 molecules; 0.03 eV in the final-state part alone). In tests on Al, Cu or Ru, a line moved by 0.02 eV on average and 0.07 at most with the holes twice as far apart, at the same coverage (6 holes, in PBEsol); by 0.01 eV on average and 0.02 at most with a finer k-mesh (6 holes, in PBEsol); by 0.04 eV on average and 0.14 at most with a cutoff of 600 eV and exact projectors (6 holes, in r²SCAN). At the top of a tall species the holes' distance moved one by 0.11 eV. No thicker slab of a metal was tested. No shift of a surface species from a free molecule was checked against measurements, and such a one also has the error of the face's vacuum level. The lines are for this coverage, and include the field of the species in the other cells. In three PBEsol tests outside metals, a quarter of the coverage moved a line by 0.14 to 0.37 eV, or 14 to 27% of the species' change to the vacuum level. A line also depends on its structure: bonds 0.02 Å shorter moved one molecule's Hf 4f by 0.22 eV.", "substrate": {"about": "Its own lines are of a hole in a supercell of 64 atoms of the bulk crystal, at the slab's calculated lattice. The scales' crystals have lattices of their own, so even a pure metal's line can differ a little from the one that sets its scale.", "binding_energy_eV": {"W 4f7/2": {"r²SCAN": 31.39, "RPBE": 31.39, "PBEsol": 31.39}}, "clean_face's_work_function_eV": {"r²SCAN": 4.92, "RPBE": 4.68, "PBEsol": 4.92}, "work_function_with_the_species_in_r²SCAN_eV": 4.55}, "lines": [{"line": "Br 3d5/2", "atom": "Br1", "which_is": "Br, bonded to 3 W of the surface", "atoms_like_it_with_itself": 2, "bond_lengths_ang": {"surface W": [2.64, 2.71, 2.72]}, "height_over_the_clean_face's_outermost_heavy_atom_ang": 2.1, "binding_energy_eV": {"r²SCAN": 69.83, "RPBE": 69.91, "PBEsol": 69.89}, "shifts": [{"from": "free Br2's Br bonded to Br", "eV": {"r²SCAN": -2.73, "RPBE": -2.8, "PBEsol": -2.66}, "initial-state_part_in_r²SCAN_eV": 0.56, "final-state_part_in_r²SCAN_eV": -3.29}], "in_r²SCAN": {"bader_charge_without_and_with_the_hole_e": [-0.54, -0.07], "species'_gain_of_bader_electrons_with_the_hole": 0.55, "correction_for_the_hole's_images_already_included_eV": -0.01}}, {"line": "W 4f7/2", "atom": "W2", "which_is": "surface W bonded to 10 W, and to Br of the species", "atoms_like_it_with_itself": 6, "bond_lengths_ang": {"W": "2.69 to 3.17", "species Br": [2.64]}, "height_over_the_clean_face's_outermost_heavy_atom_ang": 0.0, "binding_energy_eV": {"r²SCAN": 31.24, "RPBE": 31.24, "PBEsol": 31.26}, "shifts": [{"from": "the substrate's own line", "eV": {"r²SCAN": -0.15, "RPBE": -0.15, "PBEsol": -0.14}, "initial-state_part_in_r²SCAN_eV": 0.01, "final-state_part_in_r²SCAN_eV": -0.16}], "in_r²SCAN": {"bader_charge_without_and_with_the_hole_e": [0.13, -0.44], "correction_for_the_hole's_images_already_included_eV": 0.0}}], "agreement_of_the_functionals": {"shifts_whose_sign_they_agree_on": 2, "shifts_whose_sign_they_disagree_on": 0, "their_mean_span": "0.08 eV, or 6% of the shifts' mean size"}, "clean_face's_top_atoms'_binding_energies_in_r²SCAN_eV": ["W bonded to 10 W, 0.0 Å deep: 31.16", "W bonded to 14 W, 2.2 Å deep: 31.40"], "structure": {"about": "In Å, with z along the outward normal. The atoms with lines are numbered, and the rest of the species and the slab's nearest atoms follow.", "cell_ang": [[10.951, 0.0, 0.0], [-3.65, 10.325, 0.0], [0.0, 0.0, 19.0]], "atoms": ["Br1 0.00 0.00 0.00", "W2 -3.33 -3.45 -2.07", "Br -2.00 -4.39 0.00", "W 1.33 -0.94 -2.07", "W -4.19 -4.78 -4.25", "W -6.02 -3.49 -2.11", "W -4.18 -0.90 -2.11", "W -2.38 -2.20 -4.27", "W 0.37 1.71 -2.07", "W -2.37 -6.10 -2.07", "W -0.51 -3.51 -2.10", "W -1.49 -0.88 -2.10", "W -5.11 -2.20 -4.27", "W -1.46 -4.78 -4.25", "W -5.13 -6.07 -2.12"]}, "run_times": ["the ground state of a slab in VASP, in PBEsol and then RPBE and then r²SCAN (66 atoms): 3,272 s on 16 vCPUs (Intel Xeon).", "a core hole of a slab in VASP, in PBEsol and then RPBE and then r²SCAN, 2 runs (66 atoms): 4,020 to 6,574 s each on 16 vCPUs (AMD EPYC)."]}